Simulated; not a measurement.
{"formula": "BaAl2Sb2O7", "space_group": "R32", "property": "Bader charges", "method": {"name": "r²SCAN, with Bader's analysis of the density", "program": "our DFT code", "known_error": "In our tests on over 100 crystals, our DFT code's and VASP's mean charges of an element differed by 0.01 e in the median, and by about 0.3 e at most, in perchlorates, where our DFT code's match a calculation with all the electrons."}, "notes": ["Sites are numbered by element in the order of the structure's list, and are given only where an element's atoms differ by 0.05 e or more.", "A Bader charge is not an oxidation state: in a salt it's usually smaller, and in an alloy it also counts how the atoms share the space.", "Our own script averages the atoms' charges, and gives any maximum of the density on a bond between two like atoms of a non-metal or metalloid to those atoms.", "The values leave out spin–orbit coupling.", "The remaining notes are on the crystal's structure and ground state.", "The gap in r²SCAN is typically 20 to 30% too narrow, by our tests."], "structure": {"cell": {"a": 5.46, "c": 24.023}, "sites": [["Ba", "3a", 0, 0, 0], ["Al", "6c", 0, 0, 0.4286], ["Sb", "6c", 0, 0, 0.2205], ["O", "3b", 0, 0, 0.5], ["O", "18f", -0.0001, 0.5901, 0.0691]], "relaxed_in": "r²SCAN", "starting_structure": "a calculated one from the Materials Project"}, "values": {"mean_charges_e": {"Ba": 1.71, "Al": 2.56, "Sb": 1.87, "O": -1.51}, "charges_of_unlike_sites_e": {"O1": -1.7, "O2": -1.48}, "mean_basin_volumes_Å3": {"Ba": 26.4, "Al": 3.5, "Sb": 23.6, "O": 18.0}}, "ground_state": {"method": "r²SCAN", "program": "our DFT code", "energy_above_hull_meV_per_atom": 1, "magnetic_order": "none"}, "run_times": {"this_property": ["Our DFT code, r²SCAN single point with Bader charges (12 atoms, 196 k-points): 25 s on 4 vCPUs (Intel Xeon)."]}}